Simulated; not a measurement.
{"material": "amorphous In₁₃S₆₆Te₂₁", "family": "infrared chalcogenide glasses", "design": {"base": "S", "second": "Te", "second_percent": 21, "third": "In", "third_percent": 13, "fourth": null, "fourth_percent": 0}, "nominal_atomic_percent": {"In": 13.0, "S": 66.0, "Te": 21.0}, "method": "One cell of this glass. A learned potential (a NEP) made a melt of about 100 atoms at 1400 K. The DFT code then cooled it on r²SCAN+rVV10's own forces, from 1200 to 300 K at 14 K/ps under 0.3 GPa, at Γ, with large-core PAW datasets, a cutoff of 300 eV, a smearing of 0.15 eV, steps of 7 fs and a loose convergence of the electrons. It then relaxed the atoms and the volume at 0 K, with its usual datasets. One cell's values scatter about the glass's. The load was chosen to bring six trial glasses near their measured densities when a learned potential cooled them. So fast a quench leaves more disorder than a real glass has, and the composition may really crystallise or unmix. The DFT code calculated the cells in r²SCAN+rVV10 at Γ, without spin. A cell counts as relaxed if no force is over 0.15 eV/Å. A learned potential proposes how the ions follow a strain or a field, and directions in which it slides are pinned. That can leave one cell's modulus a fifth too high. The moduli are Voigt's averages, an upper bound. Neighbours are counted within 0.4 Å of the sum of their covalent radii but not across four-membered rings, and their means are over the atoms. The mean bond length averages each kind of bond's median. The formation energy is from the elements' crystals, in the same build and at the same cutoff but on their own k-meshes, with no correction. The electrons' responses are plain r²SCAN's. ε∞ and the Born charges are by perturbation theory, on a shifted 2×2×2 mesh. The spectrum is the DFT code's, of independent electrons on a 2×2×2 mesh, with the empty bands raised by HSE06's shift. Tauc's line is fitted where α is 100,000 to 400,000 per cm. The index is at 1550 nm, from that spectrum alone. The index leaves out the defects' absorption, below the Tauc gap or under 0.25 eV in r²SCAN. From that cut up to the foot of the range of Tauc's fit, or to 0.2 eV above the cut if that is higher, ε₂ is capped by a curve of Tauc's form, (1 − cut/E)², which is scaled to meet the spectrum there, so that ε₂ falls to zero with no step. That shape is a choice. The cut, and the share of ε₂ that the cap keeps, are the whole glass's. A nearly gapless cell's index can be a fifth from the others'.", "check_against_measurements": "None of these values has been checked against measurements.", "atoms_in_the_cell": {"In": 12, "S": 65, "Te": 21}, "density_g_per_cm3": 3.652, "youngs_modulus_gpa": null, "mean_coordination": 2.408, "mean_bond_length_angstrom": 2.405, "formation_energy_ev_per_atom": -0.096, "static_dielectric_constant": 12.819, "refractive_index": 2.625, "tauc_gap_ev": 1.36, "bulk_modulus_gpa": null, "shear_modulus_gpa": null, "electronic_dielectric_constant": 7.057, "hse06_gap_between_levels_at_gamma_ev": 1.015, "failures": [], "structure_relaxed_by_dft": {"cubic_cell_side_angstrom": 14.082, "positions_angstrom": {"In": [[6.801, 4.549, 4.236], [3.557, 6.767, 2.116], [8.055, 5.991, 11.986], [7.544, 0.309, 7.69], [10.964, 4.125, 13.049], [6.678, 3.371, 9.735], [9.076, 3.851, 7.298], [3.48, 3.268, 0.713], [3.36, 3.73, 7.547], [12.045, 9.726, 1.54], [0.912, 6.202, 9.569], [5.871, 6.561, 6.743]], "S": [[1.968, 4.939, 1.799], [5.776, 11.33, 12.765], [5.276, 8.59, 8.004], [12.757, 2.233, 8.304], [11.826, 1.957, 12.203], [1.09, 11.397, 8.912], [7.46, 6.863, 4.858], [4.832, 12.943, 9.494], [4.046, 12.935, 7.655], [5.249, 9.533, 1.719], [2.317, 11.525, 11.968], [5.929, 10.716, 4.876], [13.462, 1.584, 13.39], [2.626, 6.067, 7.834], [6.075, 12.378, 3.766], [13.19, 7.894, 9.415], [1.32, 12.965, 5.798], [1.598, 1.475, 3.254], [12.654, 5.609, 0.11], [4.673, 4.663, 5.601], [9.566, 9.795, 4.963], [12.853, 8.791, 3.766], [10.38, 8.34, 0.226], [1.344, 7.105, 12.977], [7.164, 9.111, 1.195], [0.768, 11.698, 1.639], [2.476, 1.121, 1.418], [11.586, 1.313, 6.845], [6.84, 1.461, 1.508], [3.317, 7.823, 4.372], [10.031, 5.093, 11.015], [6.664, 3.858, 12.14], [3.927, 8.535, 0.465], [3.121, 3.571, 12.308], [8.571, 13.085, 5.802], [11.25, 12.317, 12.48], [1.259, 13.245, 12.451], [0.034, 2.748, 3.03], [2.336, 11.099, 2.815], [8.386, 0.101, 1.535], [0.071, 10.189, 0.387], [11.2, 5.118, 7.63], [13.991, 3.423, 7.179], [12.643, 5.434, 3.932], [10.032, 12.274, 8.987], [4.611, 2.249, 9.079], [6.515, 7.856, 11.541], [9.589, 0.72, 0.02], [10.236, 9.157, 10.783], [6.863, 12.569, 9.263], [13.911, 4.435, 10.869], [7.398, 5.364, 8.432], [9.624, 4.243, 1.102], [2.511, 7.186, 11.322], [12.155, 13.48, 6.407], [8.716, 2.019, 9.035], [13.96, 7.212, 3.221], [12.969, 0.275, 0.8], [1.56, 2.24, 6.769], [10.938, 11.179, 4.389], [10.658, 11.611, 2.404], [0.036, 13.171, 9.134], [1.005, 10.476, 10.765], [13.61, 13.574, 4.943], [4.601, 13.681, 4.341]], "Te": [[10.531, 6.321, 3.998], [12.681, 8.709, 7.254], [12.006, 1.542, 2.602], [11.525, 11.193, 10.324], [1.503, 0.487, 10.449], [4.555, 5.466, 11.755], [0.551, 4.726, 13.178], [9.113, 13.445, 12.07], [7.144, 8.92, 9.469], [7.882, 10.97, 6.493], [7.952, 10.964, 13.627], [5.771, 4.941, 1.617], [8.39, 6.27, 0.837], [11.731, 8.032, 12.318], [8.559, 2.555, 4.906], [4.516, 12.666, 0.26], [1.43, 6.684, 5.303], [5.601, 0.967, 13.561], [10.348, 7.164, 6.768], [4.967, 0.872, 6.476], [1.678, 10.691, 5.127]]}}, "notes_on_the_results": {"why_null": "Values of youngs_modulus_gpa, bulk_modulus_gpa and shear_modulus_gpa that aren't known to be sound are left out."}, "run_times": ["melt and quench on a learned NEP in LAMMPS, and an anneal on PET-MAD-S 1.6, of which only 4 hot melts are used here, 6 runs (98 to 102 atoms): 1,458 to 1,749 s each on 4 vCPUs (AMD EPYC).", "r²SCAN+rVV10 dynamics in the DFT code, for one of a quench's four stages, 16 runs (98 to 102 atoms): 299 to 393 s each on one H100.", "r²SCAN+rVV10 relaxation, 4 runs (98 to 102 atoms): 118 to 247 s each on 8 vCPUs (AMD EPYC, Intel Xeon).", "r²SCAN optical spectrum and HSE06 levels in the DFT code, 4 runs (98 to 102 atoms): 72 to 222 s each on 16 vCPUs (AMD EPYC, Intel Xeon).", "r²SCAN+rVV10 elastic constants in the DFT code, with the ions' moves proposed by the learned potential PET-MAD-S 1.6, 4 runs (98 to 102 atoms): 264 to 325 s each on 16 vCPUs (AMD EPYC, Intel Xeon).", "r²SCAN response to a field in the DFT code, 4 runs (98 to 102 atoms): 17 to 20 s each on one H100.", "r²SCAN+rVV10 force constants in the DFT code, along moves proposed by the learned potential PET-MAD-S 1.6, 4 runs (98 to 102 atoms): 143 to 293 s each on 16 vCPUs (Intel Xeon)."]}